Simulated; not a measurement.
{"formula": "C14H12N2NiO2", "space_group": "P2_1/c", "property": "relaxed structure and formation energy", "method": {"name": "r²SCAN+rVV10", "program": "dft", "known_error": "On molecular and organic crystals with hydrogen in our tests, none with a Hubbard U, it put 14 formation energies 0.1 eV per atom below their measured enthalpies, and made volumes 5% too small, on average. Its competing phases and elements may have used any of our builds. Put on one zero, their energies agreed within 0.13 meV per atom in nine of ten, but about one magnetic run in fifty ended in another state."}, "notes": ["The hull is built from a list of measured and predicted phases of these elements, in the same method. Most of those were relaxed by a learned potential and then loosely by DFT, which in a few left the potential's cell as it was.", "In our tests the cohesive energies of 22 transition metals missed by 0.4 eV per atom on average, and a compound carries its elements' errors in proportion.", "The formation energy leaves out zero-point energy, which matters with so much hydrogen, and in our tests those of compounds rich in N–H bonds lay 0.06 to 0.19 eV per atom below their measured enthalpies.", "The cohesive energy is relative to free atoms, and not to free molecules.", "An organic compound can lie far above the hull and still keep, since its bonds change only over high barriers.", "The groups are judged by their atoms' distances, and leave out bonds to metals.", "A label such as H1 counts that element's sites, in the structure's order.", "The formation energy is relative to N₂ molecules, H₂ molecules, ferromagnetic fcc Ni, graphite and O₂ molecules.", "Our list of phases has no other structure of this formula, so none was compared."], "caution": "Some of these results are doubtful; see the notes after them.", "values": {"formation_energy_eV_per_atom": -0.152, "energy_above_hull_meV_per_atom": 174, "cohesive_energy_eV_per_atom": 5.19, "band_gap_eV": 1.81, "gap_is_direct": true, "least_direct_gap_eV": 1.81, "density_g_per_cm3": 1.75, "volume_Å3_per_atom": 9.17, "magnetic_order": "none", "covalent_groups_of_non_metals_per_formula_unit": {"C7H6NO": 2}, "dimensions_of_bonding": 0, "is_polar": false, "nearest_neighbours_Å": {"N–H": 1.02, "H–C": 1.08, "C–O": 1.3, "C–C": 1.38, "N–Ni": 1.82}, "neighbours": {"N": "1 H at 1.02 Å, 1 C at 1.29 Å and 1 Ni at 1.82 Å (C–N–Ni 129°)", "H1": "1 N at 1.02 Å, facing 1 O at 2.76 Å (N–H···O 142°, beyond van der Waals contact)", "H2, H3, H4, H5 and H6": "1 C at 1.08 to 1.09 Å", "Ni": "2 N at 1.82 Å and 2 O at 1.83 Å [NiN₂O₂ square, angles 85 to 95°]", "C1": "1 H at 1.09 Å, 1 N at 1.29 Å and 1 C at 1.43 Å (N–C–C 124°)", "C2": "1 O at 1.30 Å and 2 C at 1.41 and 1.43 Å", "C3": "3 C (1 at 1.41 and 2 at 1.43 Å)", "C4, C5, C6 and C7": "1 H at 1.08 to 1.09 Å and 2 C at 1.38 to 1.41 Å (C–C–C 119 to 122°)", "O": "1 C at 1.30 Å and 1 Ni at 1.83 Å (C–O–Ni 128°)"}, "lowest_mixture_of_other_formulas": [{"formula": "NH3·H2O", "space_group": "Pbca", "share_of_atoms": 0.452, "formation_energy_eV_per_atom": -0.675}, {"formula": "C", "share_of_atoms": 0.435}, {"formula": "CH4", "space_group": "I-43m", "share_of_atoms": 0.081, "formation_energy_eV_per_atom": -0.258, "structure_is_from": "the Materials Project"}, {"formula": "Ni", "share_of_atoms": 0.032}], "energy_above_that_mixture_meV_per_atom": 174}, "structure": {"cell": {"a": 12.601, "b": 5.769, "c": 7.835, "beta": 93.45}, "sites": [["N", "4e", 0.0864, 0.2508, 0.9786], ["H", "4e", 0.0548, 0.1165, 0.4063], ["H", "4e", 0.2223, 0.0553, 0.5153], ["H", "4e", 0.2197, 0.5805, 0.3221], ["H", "4e", 0.378, 0.1682, 0.6705], ["H", "4e", 0.4029, 0.6758, 0.4285], ["H", "4e", 0.4839, 0.0565, 0.3523], ["Ni", "2a", 0, 0, 0], ["C", "4e", 0.1826, 0.2179, 0.541], ["C", "4e", 0.1938, 0.6021, 0.6841], ["C", "4e", 0.2405, 0.1141, 0.1424], ["C", "4e", 0.256, 0.7571, 0.7881], ["C", "4e", 0.3451, 0.1654, 0.2039], ["C", "4e", 0.3582, 0.7014, 0.8471], ["C", "4e", 0.4041, 0.0115, 0.3051], ["O", "4e", 0.0975, 0.6643, 0.6341]], "relaxed_in": "r²SCAN+rVV10", "before_relaxation": {"source": "a measured one from the Crystallography Open Database", "space_group": "P2_1/c", "cell": {"a": 12.934, "b": 5.827, "c": 8.108, "beta": 95.67}, "sites": [["N", "4e", 0.0867, 0.2473, 0.976], ["H", "4e", 0.066, 0.155, 0.426], ["H", "4e", 0.2136, 0.0877, 0.5155], ["H", "4e", 0.2255, 0.6146, 0.3217], ["H", "4e", 0.3714, 0.2044, 0.6669], ["H", "4e", 0.3951, 0.6982, 0.408], ["H", "4e", 0.4681, 0.0476, 0.3392], ["Ni", "2a", 0, 0, 0], ["C", "4e", 0.1807, 0.2243, 0.5385], ["C", "4e", 0.1925, 0.5968, 0.6852], ["C", "4e", 0.2383, 0.1113, 0.1412], ["C", "4e", 0.2541, 0.7483, 0.7889], ["C", "4e", 0.3416, 0.1592, 0.1985], ["C", "4e", 0.3555, 0.6969, 0.8424], ["C", "4e", 0.4001, 0.0111, 0.2996], ["O", "4e", 0.0966, 0.6557, 0.6384]]}}, "measured": ["Measured at an unlisted temperature: a = 12.934 Å, b = 5.827 Å, c = 8.108 Å and β = 95.67° (Acta Crystallographica E, 2010; COD 2224797). The relaxed volume is 6.5% smaller. In the measured cell, the relaxed fractional coordinates put every atom but H within 0.07 Å of its measured place, and every H within 0.31 Å. A measured place of H is often rough, above all where it was found with X-rays, which hardly see H and put it too near the atom that it is bonded to."], "notes_on_the_results": {"notes": ["DFT reaches this structure both by itself and after a learned potential has taken the relaxation's first steps. No distortion of lower symmetry was looked for, except any that an order of spins or orbitals brings, so the crystal may be unstable against one.", "Its volume ends 7% smaller than in the measured structure from which it began. The calculation leaves out thermal and zero-point expansion.", "The strongest bonds, judged by their lengths, form separate NiC₁₄O₂N₂H₁₂ groups, and the shortest contact between those is H–H at 2.19 Å. Between atoms other than H it is C–C at 3.30 Å.", "No moments survive from a start with parallel spins.", "The band gap is direct, at Γ. The valence bands are as high at the zone-boundary point k = (0.5, 0, 0), to within 0.01 eV. Here k is in the reciprocal axes of the conventional cell.", "In our tests on crystals of molecules, so narrow a gap in r²SCAN+rVV10 was typically 40 to 50% narrower than HSE06's."]}, "run_times": {"relaxation_and_ground_state": ["The learned potential PET-OMat, first guess at the structure, which DFT may not use (62 atoms): 40 s on 4 vCPUs (AMD EPYC).", "r²SCAN+rVV10 single point, 2 runs (62 atoms, spin-polarised): 10 s (18 k-points) and 21 s (12 k-points) on 16 vCPUs.", "r²SCAN+rVV10 relaxation, 5 runs (62 atoms): from 8 s (18 k-points, 2 steps) to 49 s (12 k-points, 14 steps) on 16 vCPUs, summing to 1.7 min.", "r²SCAN+rVV10 single point with band energies, 2 runs (62 atoms, 18 k-points): 13 s (bands at 10 k-points) and 27 s (bands at 49 k-points) on 16 vCPUs (Intel Xeon).", "Together these used 49 vCPU-minutes."]}}